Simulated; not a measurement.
{"material": "Cu(001) on Ti-ended Ti₂SC(0001) (211 MAX structure)", "family": "metal films on conducting carbides and nitrides", "design": {"metal": "Cu(001)", "substrate": "Ti2SC(0001):Ti"}, "interface": "Cu(001) on Ti-ended Ti₂SC(0001) (211 MAX structure)", "metal_structure": "fcc", "model": "A clean film on a clean face, at 0 K. It is strained to a common cell with at least six of its atoms to a layer, and never to a smaller one or a multiple of that, even where the two lattices match, so it usually meets the face at many different sites. The work of adhesion is the work to part them, or twice the metal's surface energy if that is less. The contact angle follows from it by the Young–Dupré equation.", "method": "r²SCAN+rVV10 with PAW at 450 eV, in the DFT code. The learned potential PET-MAD searched for the face's reconstruction and the film's placing, and DFT relaxed the lowest that it found, with the ceramic's lower half held and the film's outer layers rigid. There is no dipole correction. Each material's crystal and surface energy, and an insulator's band edges, were calculated once beforehand, and aren't among this design's timed runs.", "check_against_measurements": {"summary": "The work of adhesion was compared with published wetting, mostly read at second hand (Samsonov 1980, Xiao 1996, Nicholas 1998, Frage 2002, and others). Nearly all is of liquid drops, whose works were divided by 0.78, the median ratio of the liquids' measured tensions to the calculated surface energies. Only six pairs on these crystals were scored, too few for a verdict. Changes between Ag, Cu, Co and Ni on TiN were 0.89 J/m² off, against 1.68 for predicting none. The one change of substrate was 2.7 J/m² off, against a single doubtful angle for Co on ZrN, so the least change is supported only for a change of metal. On TiN and TiC, Ag, Cu, Co and Sn came out 0.5 to 1.2 J/m² too high. Pairs that reacted in the laboratory or were disputed were left out, though some are allowed here, such as Co on TiC. The angle was not scored, and the height is unchecked. Those six are all on the rock salt structure. Two that were found later, Cu on Mo₂C and Ag on Ti₂SnC, were missed by 0.1 and 0.2 J/m². The second was calculated to wet fully, so its value is just twice silver's surface energy. The other structures are unchecked, as are films of Sb, Bi and compounds.", "properties": {"work of adhesion": {"bar": "missed, with an error in a change of 1.30 J/m² where at most 0.45 was allowed, on 4 independent changes where 8 were needed", "least_change_taken_as_resolved": "1.5 J/m²"}}}, "warnings": ["This face's ending names its highest atoms, or an ionic crystal's highest cation, which needn't make up its whole outer plane."], "caution": "Some of these results are doubtful; see the notes after them.", "work_of_adhesion_J_per_m2": 4.0, "work_to_part_J_per_m2": 4.0, "work_to_part_before_sides_relax_J_per_m2": 4.12, "work_to_part_by_PET_MAD_J_per_m2": 3.57, "given_back_as_sides_relax_J_per_m2": {"film": 0.08, "ceramic": 0.03}, "contact_angle_degrees": 11, "metal_surface_energy_J_per_m2": 2.02, "ceramic_surface_energy_mean_of_both_faces_J_per_m2": 2.76, "first_layer_above_highest_ceramic_atom_angstrom": 2.25, "first_layer_to_nearest_ceramic_atom": {"Cu–S": {"least_angstrom": 6.26, "mean_angstrom": 6.28, "film_atoms": 15, "film_atoms_near_the_least": 15, "near_means_within_angstrom": 0.35}, "Cu–Ti": {"least_angstrom": 2.47, "mean_angstrom": 2.59, "film_atoms": 15, "film_atoms_near_the_least": 15, "near_means_within_angstrom": 0.35}, "Cu–C": {"least_angstrom": 3.29, "mean_angstrom": 3.53, "film_atoms": 15, "film_atoms_near_the_least": 11, "near_means_within_angstrom": 0.35}}, "in_the_top_angstrom_of_a_cell_of_the_bare_face": "1 Ti", "area_angstrom2": 88.4, "film_principal_strains": [-0.017, -0.0541], "angle_as_laid_between_film_shortest_in_plane_bond_and_face_shortest_repeat_degrees": 4.3, "k_mesh": [5, 2, 1], "crystals": ["Ti₂SC is indexed in P63/mmc, with a = 3.195 Å, c = 11.201 Å, as DFT relaxed it. It started from the Crystallography Open Database's entry 9008971, which PET-MAD relaxed first."], "structure_relaxed_by_PET_MAD": {"cell_angstrom": [[-4.793, 2.767, 0.0], [-7.989, -13.837, 0.0], [0.0, 0.0, 28.304]], "elements": ["S", "S", "S", "S", "S", "S", "S", "S", "S", "S", "Ti", "Ti", "Ti", "Ti", "Ti", "Ti", "Ti", "Ti", "Ti", "Ti", "C", "C", "C", "C", "C", "C", "C", "C", "C", "C", "Ti", "Ti", "Ti", "Ti", "Ti", "Ti", "Ti", "Ti", "Ti", "Ti", "S", "S", "S", "S", "S", "S", "S", "S", "S", "S", "Ti", "Ti", "Ti", "Ti", "Ti", "Ti", "Ti", "Ti", "Ti", "Ti", "C", "C", "C", "C", "C", "C", "C", "C", "C", "C", "Ti", "Ti", "Ti", "Ti", "Ti", "Ti", "Ti", "Ti", "Ti", "Ti", "Cu", "Cu", "Cu", "Cu", "Cu", "Cu", "Cu", "Cu", "Cu", "Cu", "Cu", "Cu", "Cu", "Cu", "Cu", "Cu", "Cu", "Cu", "Cu", "Cu", "Cu", "Cu", "Cu", "Cu", "Cu", "Cu", "Cu", "Cu", "Cu", "Cu", "Cu", "Cu", "Cu", "Cu", "Cu", "Cu", "Cu", "Cu", "Cu", "Cu", "Cu", "Cu", "Cu", "Cu", "Cu", "Cu", "Cu", "Cu", "Cu", "Cu", "Cu", "Cu", "Cu", "Cu", "Cu", "Cu", "Cu", "Cu", "Cu", "Cu"], "positions_angstrom": [[-7.989, -10.147, 5.5], [-11.184, -10.147, 5.5], [-6.391, -7.38, 5.5], [-9.587, -7.38, 5.5], [-4.794, -4.612, 5.5], [-7.989, -4.612, 5.5], [-3.196, -1.845, 5.5], [-6.391, -1.845, 5.5], [-1.598, 0.922, 5.5], [-4.794, 0.922, 5.5], [-9.587, -9.224, 7.004], [-7.99, -11.992, 7.004], [-7.99, -6.457, 7.004], [-6.392, -9.224, 7.004], [-6.392, -3.69, 7.004], [-4.794, -6.457, 7.004], [-4.794, -0.922, 7.004], [-3.196, -3.69, 7.004], [-3.196, 1.845, 7.004], [-1.599, -0.922, 7.004], [-6.391, -11.069, 8.258], [-9.587, -11.069, 8.258], [-4.794, -8.302, 8.258], [-7.989, -8.302, 8.258], [-3.196, -5.534, 8.258], [-6.391, -5.534, 8.258], [-1.598, -2.767, 8.258], [-4.794, -2.767, 8.258], [-0.0, 0.0, 8.258], [-3.196, 0.0, 8.258], [-7.989, -10.147, 9.351], [-11.184, -10.147, 9.351], [-6.391, -7.38, 9.351], [-9.586, -7.38, 9.351], [-4.793, -4.612, 9.351], [-7.989, -4.612, 9.351], [-3.195, -1.845, 9.351], [-6.391, -1.845, 9.351], [-1.598, 0.922, 9.351], [-4.793, 0.922, 9.351], [-9.591, -9.225, 11.068], [-7.988, -11.992, 11.071], [-7.998, -6.456, 11.049], [-6.4, -9.223, 11.058], [-6.39, -3.694, 11.043], [-4.796, -6.458, 11.044], [-4.787, -0.928, 11.051], [-3.193, -3.696, 11.045], [-3.191, 1.843, 11.07], [-1.59, -0.927, 11.062], [-7.992, -10.142, 12.774], [-11.182, -10.146, 12.789], [-6.405, -7.356, 12.74], [-9.605, -7.364, 12.753], [-4.796, -4.619, 12.728], [-7.985, -4.603, 12.73], [-3.182, -1.865, 12.745], [-6.393, -1.858, 12.733], [-1.596, 0.91, 12.776], [-4.783, 0.9, 12.759], [-11.187, -8.283, 13.946], [-9.598, -11.063, 13.941], [-9.606, -5.495, 13.868], [-7.99, -8.258, 13.894], [-7.972, -2.776, 13.865], [-6.398, -5.529, 13.885], [-6.398, -0.049, 13.889], [-4.796, -2.787, 13.858], [-4.787, 2.757, 13.917], [-3.178, -0.049, 13.91], [-9.543, -9.175, 14.995], [-8.012, -11.989, 14.999], [-8.039, -6.388, 14.971], [-6.388, -9.156, 14.994], [-6.364, -3.697, 14.983], [-4.767, -6.414, 14.959], [-4.796, -0.973, 14.965], [-3.243, -3.726, 14.976], [-3.22, 1.776, 14.999], [-1.556, -1.003, 14.989], [-4.847, -2.534, 17.174], [-2.4, -2.659, 17.196], [-4.798, -0.037, 17.296], [-4.973, -4.944, 17.163], [-7.302, -2.363, 17.164], [-7.431, -7.286, 17.257], [-5.056, -7.471, 17.254], [-7.443, -4.818, 17.172], [-7.702, -9.65, 17.212], [-9.887, -7.089, 17.184], [-10.103, -11.749, 17.283], [-7.712, -11.969, 17.473], [-10.152, -9.424, 17.405], [-10.395, -14.087, 17.269], [-12.678, -11.522, 17.204], [-6.056, -1.267, 19.094], [-3.62, -1.451, 19.116], [-1.175, -1.62, 19.153], [-6.142, -3.668, 19.102], [-3.694, -3.851, 19.101], [-8.66, -5.898, 19.128], [-6.22, -6.067, 19.093], [-3.787, -6.251, 19.087], [-8.769, -8.283, 19.149], [-6.324, -8.487, 19.15], [-11.376, -10.522, 19.207], [-8.905, -10.671, 19.209], [-6.427, -10.839, 19.191], [-11.494, -12.877, 19.167], [-9.051, -13.087, 19.178], [-4.863, -2.562, 21.023], [-2.413, -2.746, 21.023], [-4.756, -0.163, 21.023], [-4.97, -4.96, 21.023], [-7.313, -2.377, 21.023], [-7.526, -7.174, 21.023], [-5.076, -7.358, 21.023], [-7.419, -4.776, 21.023], [-7.632, -9.572, 21.023], [-9.976, -6.99, 21.023], [-10.189, -11.786, 21.023], [-7.739, -11.971, 21.023], [-10.082, -9.388, 21.023], [-10.295, -14.184, 21.023], [-12.639, -11.602, 21.023], [-6.035, -1.27, 22.804], [-3.585, -1.455, 22.804], [-1.135, -1.639, 22.804], [-6.141, -3.669, 22.804], [-3.691, -3.853, 22.804], [-8.698, -5.882, 22.804], [-6.248, -6.067, 22.804], [-3.798, -6.252, 22.804], [-8.804, -8.281, 22.804], [-6.354, -8.465, 22.804], [-11.36, -10.495, 22.804], [-8.911, -10.679, 22.804], [-6.461, -10.864, 22.804], [-11.467, -12.893, 22.804], [-9.017, -13.078, 22.804]]}, "structure_relaxed_by_DFT": {"cell_angstrom": [[-4.793, 2.767, 0.0], [-7.989, -13.837, 0.0], [0.0, 0.0, 28.304]], "elements": ["S", "S", "S", "S", "S", "S", "S", "S", "S", "S", "Ti", "Ti", "Ti", "Ti", "Ti", "Ti", "Ti", "Ti", "Ti", "Ti", "C", "C", "C", "C", "C", "C", "C", "C", "C", "C", "Ti", "Ti", "Ti", "Ti", "Ti", "Ti", "Ti", "Ti", "Ti", "Ti", "S", "S", "S", "S", "S", "S", "S", "S", "S", "S", "Ti", "Ti", "Ti", "Ti", "Ti", "Ti", "Ti", "Ti", "Ti", "Ti", "C", "C", "C", "C", "C", "C", "C", "C", "C", "C", "Ti", "Ti", "Ti", "Ti", "Ti", "Ti", "Ti", "Ti", "Ti", "Ti", "Cu", "Cu", "Cu", "Cu", "Cu", "Cu", "Cu", "Cu", "Cu", "Cu", "Cu", "Cu", "Cu", "Cu", "Cu", "Cu", "Cu", "Cu", "Cu", "Cu", "Cu", "Cu", "Cu", "Cu", "Cu", "Cu", "Cu", "Cu", "Cu", "Cu", "Cu", "Cu", "Cu", "Cu", "Cu", "Cu", "Cu", "Cu", "Cu", "Cu", "Cu", "Cu", "Cu", "Cu", "Cu", "Cu", "Cu", "Cu", "Cu", "Cu", "Cu", "Cu", "Cu", "Cu", "Cu", "Cu", "Cu", "Cu", "Cu", "Cu"], "positions_angstrom": [[-7.989, -10.147, 5.5], [-11.184, -10.147, 5.5], [-6.391, -7.38, 5.5], [-9.587, -7.38, 5.5], [-4.794, -4.612, 5.5], [-7.989, -4.612, 5.5], [-3.196, -1.845, 5.5], [-6.391, -1.845, 5.5], [-1.598, 0.922, 5.5], [-4.794, 0.922, 5.5], [-9.587, -9.224, 7.004], [-7.99, -11.992, 7.004], [-7.99, -6.457, 7.004], [-6.392, -9.224, 7.004], [-6.392, -3.69, 7.004], [-4.794, -6.457, 7.004], [-4.794, -0.922, 7.004], [-3.196, -3.69, 7.004], [-3.196, 1.845, 7.004], [-1.599, -0.922, 7.004], [-6.391, -11.069, 8.258], [-9.587, -11.069, 8.258], [-4.794, -8.302, 8.258], [-7.989, -8.302, 8.258], [-3.196, -5.534, 8.258], [-6.391, -5.534, 8.258], [-1.598, -2.767, 8.258], [-4.794, -2.767, 8.258], [-0.0, 0.0, 8.258], [-3.196, 0.0, 8.258], [-7.989, -10.147, 9.351], [-11.184, -10.147, 9.351], [-6.391, -7.38, 9.351], [-9.586, -7.38, 9.351], [-4.793, -4.612, 9.351], [-7.989, -4.612, 9.351], [-3.195, -1.845, 9.351], [-6.391, -1.845, 9.351], [-1.598, 0.922, 9.351], [-4.793, 0.922, 9.351], [-9.59, -9.224, 11.059], [-7.99, -11.991, 11.06], [-7.995, -6.455, 11.045], [-6.398, -9.224, 11.054], [-6.393, -3.691, 11.042], [-4.796, -6.456, 11.041], [-4.791, -0.924, 11.046], [-3.196, -3.692, 11.042], [-3.196, 1.845, 11.06], [-1.596, -0.924, 11.055], [-7.989, -10.141, 12.748], [-11.183, -10.147, 12.762], [-6.4, -7.361, 12.737], [-9.597, -7.368, 12.738], [-4.799, -4.613, 12.719], [-7.989, -4.603, 12.726], [-3.191, -1.858, 12.738], [-6.399, -1.851, 12.732], [-1.602, 0.912, 12.752], [-4.793, 0.909, 12.737], [-11.183, -8.295, 13.9], [-9.6, -11.065, 13.897], [-9.6, -5.506, 13.854], [-7.984, -8.272, 13.869], [-7.98, -2.772, 13.853], [-6.398, -5.531, 13.863], [-6.405, -0.03, 13.873], [-4.801, -2.777, 13.846], [-4.794, 2.764, 13.884], [-3.19, -0.032, 13.882], [-9.542, -9.191, 14.954], [-8.014, -11.983, 14.946], [-8.031, -6.409, 14.944], [-6.386, -9.19, 14.955], [-6.371, -3.699, 14.952], [-4.772, -6.421, 14.934], [-4.806, -0.951, 14.928], [-3.246, -3.718, 14.949], [-3.224, 1.798, 14.949], [-1.57, -0.974, 14.948], [-4.851, -2.522, 17.121], [-2.393, -2.674, 17.18], [-4.785, -0.05, 17.256], [-4.973, -4.942, 17.126], [-7.308, -2.369, 17.142], [-7.444, -7.275, 17.233], [-5.067, -7.453, 17.217], [-7.442, -4.821, 17.145], [-7.699, -9.638, 17.174], [-9.9, -7.075, 17.157], [-10.096, -11.76, 17.228], [-7.695, -11.97, 17.391], [-10.144, -9.427, 17.348], [-10.38, -14.104, 17.232], [-12.663, -11.537, 17.157], [-6.051, -1.267, 19.059], [-3.608, -1.452, 19.079], [-1.156, -1.619, 19.11], [-6.137, -3.666, 19.06], [-3.699, -3.85, 19.061], [-8.673, -5.899, 19.089], [-6.225, -6.065, 19.058], [-3.786, -6.253, 19.052], [-8.776, -8.288, 19.11], [-6.329, -8.487, 19.105], [-11.37, -10.519, 19.151], [-8.902, -10.677, 19.153], [-6.434, -10.842, 19.138], [-11.484, -12.876, 19.118], [-9.037, -13.084, 19.124], [-4.861, -2.562, 20.967], [-2.411, -2.746, 20.967], [-4.754, -0.163, 20.967], [-4.968, -4.96, 20.967], [-7.311, -2.377, 20.967], [-7.524, -7.174, 20.967], [-5.074, -7.358, 20.967], [-7.417, -4.775, 20.967], [-7.63, -9.572, 20.967], [-9.974, -6.989, 20.967], [-10.187, -11.786, 20.967], [-7.737, -11.97, 20.967], [-10.08, -9.388, 20.967], [-10.293, -14.184, 20.967], [-12.637, -11.602, 20.967], [-6.033, -1.27, 22.747], [-3.583, -1.455, 22.747], [-1.133, -1.639, 22.747], [-6.139, -3.668, 22.747], [-3.689, -3.853, 22.747], [-8.696, -5.882, 22.747], [-6.246, -6.067, 22.747], [-3.796, -6.251, 22.747], [-8.802, -8.281, 22.747], [-6.352, -8.465, 22.747], [-11.358, -10.494, 22.747], [-8.909, -10.679, 22.747], [-6.459, -10.864, 22.747], [-11.465, -12.893, 22.747], [-9.015, -13.077, 22.747]]}, "notes_on_the_results": {"known_limit": "The work to part is the strained film's, while the metal's surface energy is the unstrained one. The contact angle, the cap on the work of adhesion and any interface energy therefore mix the two, and may be biased where the strain changes the film's area by over 5%, as it does in this cell. The size of that bias wasn't calculated. "}, "run_times": ["search of a film's placings with PET-MAD (140 atoms): 53 s on 16 vCPUs (AMD EPYC).", "r²SCAN+rVV10 relaxation of a slab, 5 runs (60 to 140 atoms): 70 to 408 s each on 16 vCPUs (AMD EPYC, Intel Xeon)."]}